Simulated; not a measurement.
{"title": "A matched pair for the selective deposition of Al₂O₃: AlEt₃, with BuSH as the inhibitor, on W(110) and on Si₃N₄", "precursor": "AlEt₃ [triethylaluminium]", "inhibitor": "BuSH [butanethiol]", "co-reactant": "H₂O [water]", "series": ["Selective deposition: each precursor, after BuSH [butanethiol], on two surfaces. The first is bare W(110), and the second is amorphous Si₃N₄ with 4.3 NH₂ and 4.3 NH per nm²"], "method": "Plane-wave PAW DFT, on periodic slabs. Learned potentials quenched any glass and proposed the poses and paths, and r²SCAN+rVV10 refined the lowest, so it gives the structures, bond lengths and charges. The other functionals' energies are single points on those structures, with hybrids only where the slab has a gap. A lower pose or path may exist, and only a few sorts of first reaction were searched. On a layer those were up to three sorts at what is left of the surface, and one attack on the inhibitor.", "known_errors": "Such calculations failed our test of whether they predict a measured selectivity. A kinetic rule, which we fixed beforehand, turned their energies into a call of growth on one surface, on the other, or with no selectivity. It was right for 22 of 50 published cases (44%), where always saying “no selectivity” is right for 25. Of the 25 selective cases it got 6 and had 3 backwards, and it called 9 of the other 25 selective. Where all the functionals agreed it was right for 19 of 38. On 24 further cases it got 11, as does that same guess. This tests the slabs, the energies and that rule together, and says nothing of any one energy's accuracy. The simpler comparisons of rates that are given here weren't tested themselves, and neither they nor the methods' agreement should be read as a forecast of whether or where a film grows. Each surface is one small, ideal patch, which is taken to stay as it is. A rate is that of the most reactive site that was found, however scarce, so a face with few such sites can seem as reactive as one with many. Steps, grain boundaries, dirt, later reactions, the precursor's decomposition in the gas and the growth of nuclei are left out, so a ratio of first steps' rates isn't a film's selectivity. This method's transition states missed our check against measurements: r²SCAN+rVV10 put 18 of 19, mostly of small molecules on silicon and metals, lower against the gas than experiments do, and was off by 0.38 eV on average (76% of their mean size, or 3.7 decades in a rate at 250 °C), and rev-vdW-DF2 by 0.30 eV (59%). A second check judged r²SCAN+rVV10's mean errors by pass marks that we fixed beforehand. Its measurements are mostly of small molecules, and its desorptions mostly of weakly bound ones, near 200 K. The 55 free-energy barriers to desorption from metals were 22% off, mostly too high, which passes, but is no better than guessing one value for all (rev-vdW-DF2 was 30% off, mostly too low, and misses). Without Au and Ag r²SCAN+rVV10's error is 32%, which would miss. The 31 on bare oxides and graphite were 18% off, which passes (rev-vdW-DF2 was 29% off, and misses). The 20 prefactors of desorption were 1.5 decades off, mostly too high, which only just passes, but is no better than guessing one value for all. The 16 free-energy barriers to a first reaction on metals were 26% off, mostly too low, which misses (rev-vdW-DF2 was 26% off, mostly too low, and misses). The 14 free-energy barriers to a layer's decomposition on metals were 51% off, mostly too high, which misses, and is no better than guessing one value for all (rev-vdW-DF2 was 50% off, and misses). The worst was four times too high, in a perfect layer that left its fragments no free site, and 3 more layers gave no value. The 10 chances that a precursor reacts at a collision were 4.2 decades off, too high in 8, which misses, and is no better than guessing one value for all (rev-vdW-DF2 was 4.0 decades off, too high in 8, and misses). About half of those references are our estimates from the dose that saturates a face, whereas the calculation is for its best site. The 12 chances that H₂ or CH₄ reacts at a collision with a metal were 1.6 decades off, too high in 12, which passes (rev-vdW-DF2 was 1.0 decades off, too high in 10, and passes). The 43 full layers' densities were 27% off, which misses. On metals the outcome was right for 42 of 43 molecules that react on heating, and 18 of 27 that leave whole, which misses. Another 5 of its slowest cases hadn't ended. No rate was checked for a precursor of Mo, Ru or Hf, on a native oxide, or for any precursor on a layer. The Si₃N₄ slab isn't in its lowest form. The values here count from the slab as it was prepared, unless they say otherwise.", "definitions": "Energies are electronic ones, in eV, with no zero-point term. A binding energy, a top and a reaction energy count from the surface and the molecule apart, and are negative where they lie lower. A reaction's top is its highest saddle, or what stands in for one, and its products may lie higher still. Its barrier is that top above the whole molecule's bound state, as it's given. No barrier was searched between that state and the gas or a path's start, so the desorption barrier is taken as the binding's size. A reaction's values are those of the site where its path was followed, and its product may lie lower at another. A table of the fastest reaction's rates takes each method's own fastest at each temperature. But on a layer each reaction's way in from the gas was followed too, and gives the top where it's the harder step. A layer's loss counts from the intact layer, with any co-reactant apart. It's that of one of the better-held molecules, so a weaker one may go sooner, and the last ones later. A method that has no value for it is given r²SCAN+rVV10's in the fates. Those and the uptakes are a freshly dosed layer's, before any co-reactant. A star marks what is bound to the surface, and ·H a molecule or ligand that has taken up a hydrogen.", "rates": {"about": "Rates are by transition-state theory, from each named method's energies on r²SCAN+rVV10's structures, with a value for each temperature. The spread is the range of the methods' logarithms. rev-vdW-DF2 and optB88-vdW are close kin, so their agreement shows little. Gases are ideal, with their translation, rigid rotation, symmetry number and spin. Calculated vibrations are r²SCAN+rVV10's harmonic ones, of the whole molecule and of the surface's light atoms that it engages. A small imaginary one counts as real, and any under 50 cm⁻¹ is raised to that. Estimated vibrations come from a rule of ours, which turns a gas's rigid motions into soft vibrations and is fitted to calculated ones, so their prefactors are only typical ones. On 919 calculated states, most of them outside that fit, it misses the free energy's thermal part by 12% on average (about 13-fold in a rate at 280 °C), and by far more with bulky ligands, so it's shifted to match a like calculated state where there is one. For a bulky precursor that is bonded or reacting on an insulator's layer, that shift instead comes from fits of ours to how tightly its structure is held, made on about 4,000 calculated states. With each face left out in turn, they miss those states' thermal part by 5% on average (about threefold in a rate at 250 °C). They're less sure in the most crowded states, and at a top that is no saddle. On a conductor's layer the same fits are used, and are less sure, since they were made on insulators. They're corrected there by half of their mean miss on the clean face, for that precursor or else for others. Every site is taken to cover 0.2 nm², to match the calculated one, to ignore its neighbours and to trap each molecule that strikes it while it's empty. Desorption follows from that by detailed balance. “At once” marks a constant over kT/h, about 10¹³ s⁻¹, where this theory fails and no spread is given. A reaction's rate is how fast an unreacted site is converted for good, if that were its only reaction. A product can fall back until its by-product leaves, or until a further step uses it up, which is assumed to take a second. Only the time that a site spends unreacted is counted, so a rate can exceed that step's. A reaction with no barrier, whose product lies below the bound molecule, is taken straight from the gas, with no wait as that molecule, so its rate is an upper limit. A layer's group that leaves as a molecule counts as lost only once it's in the gas. An H atom that splits off an arriving molecule on a metal is assumed not to return. The rate includes the wait for a molecule, so it can't exceed the collisions, and methods that all reach that limit may still differ on the barrier. Tunnelling, other conformers and a weakly bound molecule's free gliding are left out, so the spread isn't the whole error. These are single steps on an ideal face, and not rates of growth.", "celsius": [150, 250, 350], "pressures_Pa": {"precursor": 10, "inhibitor": 100, "co-reactant": 100}}, "surfaces": {"W(110)": {"is": "bare W(110)", "work_function_eV": {"r²SCAN+rVV10": 4.99}}, "Si₃N₄": {"is": "amorphous Si₃N₄ with 4.3 NH₂ and 4.3 NH per nm²", "note": "This is one patch of 1.2 nm² of one glass, whose sites differ from each other and from other patches'. Its top has tetrahedra that share an edge, which may be unusually reactive.", "slab's_band_edges_from_the_vacuum_eV": {"r²SCAN+rVV10": {"highest_filled": -4.53, "lowest_empty": -0.76}, "HSE06-D3(BJ)": {"highest_filled": -5.15, "lowest_empty": -0.75}}}}, "precursor_on_the_clean_surfaces": {"W(110)": {"cell": "1.13 nm², 64 atoms before the gas, 3×3 k-points and 510 eV", "whole_molecule": {"held_by": "3 bonds between its Al and the face's W and 2 bonds between its C and the face's W", "shortest_distances_Å": {"its Al to the face's W": 2.63, "its C to the face's W": 2.44}, "its_most_stretched_bond": "Al–C, by 10%", "bader_charge_of_the_bound_molecule_e": 0.04, "binding_energy_eV": {"r²SCAN+rVV10": -2.74, "rev-vdW-DF2": -2.25, "optB88-vdW": -2.13, "spread": "0.61 eV (22%)"}, "vibrations": "calculated", "desorption": {"log10_prefactor_per_second_at_250_C": 20.1, "log10_rate_constant_per_second": {"r²SCAN+rVV10": [-12.6, -6.3, -2.1], "rev-vdW-DF2": [-6.8, -1.6, 1.8], "optB88-vdW": [-5.3, -0.4, 2.8], "spread": [7.3, 5.9, 4.9]}}}, "fastest_reaction_by_r²SCAN+rVV10_at_250_C": {"equation": "AlEt₃ → C₆H₁₄Al* + H*, by C–H scission", "doubts": ["Some of these results are doubtful; see the notes after them."], "sort": "scission of one of its C–H bonds", "lengths_at_its_top_Å": {"C–H, parting": 1.61}, "bader_charge_of_the_gas's_atoms_at_its_end_e": -0.88, "reaction_energy_eV": {"r²SCAN+rVV10": -3.72, "rev-vdW-DF2": -3.15, "optB88-vdW": -2.92, "spread": "0.80 eV (22%)"}, "vibrations": "calculated and estimated", "log10_prefactor_per_second_at_250_C": 12.7, "notes_on_the_results": {"doubts": ["Another proposed path, which might be lower, came to nothing in DFT.", "Its reaction energy is that of a lower form of the product, to which no way was calculated."]}}, "other_reactions": [{"equation": "AlEt₃ → AlEt₂* + Et*", "doubts": ["Some of these results are doubtful; see the notes after them."], "r²SCAN+rVV10": {"reaction_energy_eV": -3.36}, "notes_on_the_results": {"doubts": ["Another proposed path, which might be lower, came to nothing in DFT.", "Its saddle is very loose, or another motion's."]}}]}, "Si₃N₄": {"cell": "1.16 nm², 105 atoms before the gas, 1×1 k-points and 510 eV", "whole_molecule": {"held_by": "1 bond between its Al and the face's N", "shortest_distances_Å": {"its Al to the face's N": 2.02}, "bader_charge_of_the_bound_molecule_e": -0.02, "binding_energy_eV": {"r²SCAN+rVV10": -1.8, "rev-vdW-DF2": -1.62, "optB88-vdW": -1.88, "HSE06-D3(BJ)": -1.95, "ωB97M-V": -1.88, "spread": "0.33 eV (18%)"}, "vibrations": "calculated", "desorption": {"log10_prefactor_per_second_at_250_C": 19.6, "log10_rate_constant_per_second": {"r²SCAN+rVV10": [-0.7, 3.2, 5.8], "rev-vdW-DF2": [1.5, 5.0, 7.3], "optB88-vdW": [-1.5, 2.5, 5.2], "HSE06-D3(BJ)": [-2.4, 1.8, 4.6], "ωB97M-V": [-1.5, 2.5, 5.2], "spread": [3.9, 3.2, 2.7]}}}, "fastest_reaction_by_r²SCAN+rVV10_at_250_C": {"equation": "N–H* + AlEt₃ → N–AlEt₂* + C₂H₆", "sort": "exchange of its Et with the face's N–H", "lengths_at_its_top_Å": {"N–H, parting": 1.27, "Al–C, parting": 2.19, "H–C, forming": 1.46, "Al–N, forming": 1.86}, "reaction_energy_with_the_by_product_in_the_gas_eV": {"r²SCAN+rVV10": -1.66, "rev-vdW-DF2": -1.54, "optB88-vdW": -1.71, "HSE06-D3(BJ)": -1.78, "ωB97M-V": -1.72, "spread": "0.24 eV (14%)"}, "the_same_with_the_product_settled_to_a_lower_form_which_the_rates_do_not_use_eV": {"r²SCAN+rVV10": -2.4, "rev-vdW-DF2": -2.26, "optB88-vdW": -2.43, "HSE06-D3(BJ)": -2.49, "ωB97M-V": -2.41, "spread": "0.23 eV (10%)"}, "desorption_barrier_of_the_by_product_eV": {"r²SCAN+rVV10": 0.25, "rev-vdW-DF2": 0.2, "optB88-vdW": 0.29, "HSE06-D3(BJ)": 0.26, "ωB97M-V": 0.27, "spread": "0.09 eV (36%)"}, "vibrations": "calculated", "log10_prefactor_per_second_at_250_C": 12.3}}}, "inhibitor_on_the_clean_surfaces": {"W(110)": {"cell": "1.13 nm², 64 atoms before the gas, 3×3 k-points and 510 eV", "whole_molecule": {"held_by": "2 bonds between its S and the face's W", "shortest_distances_Å": {"its S to the face's W": 2.42}, "bader_charge_of_the_bound_molecule_e": -0.22, "binding_energy_eV": {"r²SCAN+rVV10": -2.16, "rev-vdW-DF2": -1.87, "optB88-vdW": -1.83, "spread": "0.33 eV (15%)"}, "vibrations": "calculated", "desorption": {"log10_prefactor_per_second_at_250_C": 18.3, "log10_rate_constant_per_second": {"r²SCAN+rVV10": [-6.5, -1.8, 1.4], "rev-vdW-DF2": [-3.0, 1.1, 3.8], "optB88-vdW": [-2.5, 1.5, 4.2], "spread": [4.0, 3.3, 2.8]}}}, "fastest_reaction_by_r²SCAN+rVV10_at_250_C": {"equation": "BuSH → SBu* + H*, by S–H scission", "doubts": ["Some of these results are doubtful; see the notes after them."], "sort": "scission of its S–H bond", "bader_charge_of_the_gas's_atoms_at_its_end_e": -1.09, "vibrations": "calculated", "notes_on_the_results": {"doubts": ["No barrier was found on the path to its product, so its rate is an upper limit."]}}, "other_reactions": [{"equation": "BuSH → C₄H₉* + S* + H*, in which further bonds part too", "doubts": ["Some of these results are doubtful; see the notes after them."], "notes_on_the_results": {"doubts": ["Bonds other than its own changed too, and the energies include that.", "A path with a saddle 0.62 eV lower was passed over, for its poorer product or its other stages.", "Its reaction energy is that of a lower form of the product, to which no way was calculated."]}}]}, "Si₃N₄": {"cell": "1.16 nm², 105 atoms before the gas, 1×1 k-points and 510 eV", "whole_molecule": {"held_by": "1 hydrogen bond between its H and the face's N and 1 hydrogen bond between its S and the face's H", "shortest_distances_Å": {"its H to the face's N": 2.03, "its S to the face's H": 2.5}, "bader_charge_of_the_bound_molecule_e": -0.04, "binding_energy_eV": {"r²SCAN+rVV10": -0.77, "rev-vdW-DF2": -0.71, "optB88-vdW": -0.87, "HSE06-D3(BJ)": -0.88, "ωB97M-V": -0.77, "spread": "0.17 eV (22%)"}, "vibrations": "calculated", "desorption": {"log10_prefactor_per_second_at_250_C": 17.4, "log10_rate_constant_per_second": {"r²SCAN+rVV10": [9.4, 10.9, 11.9], "rev-vdW-DF2": [10.1, 11.5, 12.4], "optB88-vdW": [8.2, 9.9, 11.1], "HSE06-D3(BJ)": [8.0, 9.8, 11.0], "ωB97M-V": [9.4, 10.9, 11.9], "spread": [2.1, 1.7, 1.4]}}}, "fastest_reaction_by_r²SCAN+rVV10_at_250_C": {"equation": "NH₂* + BuSH → SBu* + NH₃", "sort": "condensation of its S–H with the face's N–H group", "lengths_at_its_top_Å": {"S–H, parting": 2.42, "H–N, forming": 1.02, "Si–S, forming": 2.84}, "reaction_energy_with_the_by_product_in_the_gas_eV": {"r²SCAN+rVV10": -0.19, "rev-vdW-DF2": -0.22, "optB88-vdW": -0.29, "HSE06-D3(BJ)": -0.34, "ωB97M-V": -0.2, "spread": "0.15 eV (79%)"}, "the_same_with_the_product_settled_to_a_lower_form_which_the_rates_do_not_use_eV": {"r²SCAN+rVV10": -0.32, "rev-vdW-DF2": -0.33, "optB88-vdW": -0.42, "HSE06-D3(BJ)": -0.46, "ωB97M-V": -0.36, "spread": "0.14 eV (44%)"}, "desorption_barrier_of_the_by_product_eV": {"r²SCAN+rVV10": 0.54, "rev-vdW-DF2": 0.51, "optB88-vdW": 0.57, "HSE06-D3(BJ)": 0.56, "ωB97M-V": 0.55, "spread": "0.06 eV (11%)"}, "vibrations": "calculated", "log10_prefactor_per_second_at_250_C": 11.6}, "other_reactions": [{"equation": "BuSH → SBu* + H*, by S–H scission, opening one of the face's Si–N bonds", "notes_on_the_results": {"doubts": ["At 250 °C its product mostly falls back."]}}]}}, "inhibitor_layers": {"W(110)": {"form": "a layer of C₄H₉S from BuSH, held by S–W bonds (BuSH → C₄H₉S* + ½ H₂)", "molecules_in_the_cell": 9, "molecules_per_nm2": 6.1, "height_Å": 8.1, "bonds_to_the_face": {"S–W": {"for_each_molecule": 2.9, "mean_Å": 2.48}}, "share_of_the_face_hidden_from_above": 0.99, "widest_opening_from_above_Å": 0.4, "widest_opening_with_one_missing_Å": 3.0, "energy_of_adding_the_first_eV": {"r²SCAN+rVV10": -2.84, "rev-vdW-DF2": -2.58, "optB88-vdW": -2.56, "spread": "0.28 eV (10%)"}, "loss_by_heat": {"equation": "C₄H₉S* → C₄H₉* + S*", "doubts": ["Some of these results are doubtful; see the notes after them."], "vibrations": "calculated and estimated", "notes_on_the_results": {"doubts": ["By r²SCAN+rVV10 at 250 °C its product mostly falls back, so its rate of crossing is an upper limit on its decomposing by this path.", "In C₄H₉S* → C₄H₉* + S* nothing was followed to the gas. Its products were reached by no joined path, and may still lie far above their lowest places. So the molecule may decompose nearly as fast as it crosses that top.", "Its reaction energy is that of a lower form of the product, to which no way was calculated.", "The layer is crowded, in that its weakest molecule gains 0.6 eV less than a lone one in r²SCAN+rVV10. Any one molecule's loss can relieve that, so a fast loss may only thin the layer."]}}, "loss_by_H₂O": {"equation": "C₄H₉S* + H₂O → BuSH + OH*", "doubts": ["Some of these results are doubtful; see the notes after them."], "note": "In r²SCAN+rVV10 its top is crossed far faster than this, and the rate is set by the escape of what leaves.", "vibrations": "calculated", "notes_on_the_results": {"doubts": ["This is of H₂O's binding. The face has rearranged under the bound molecule, in that 1 of its W–S bonds parted. The binding includes that, and no barrier to it was searched for.", "The layer is crowded, in that its weakest molecule gains 0.6 eV less than a lone one in r²SCAN+rVV10. Any one molecule's loss can relieve that, so a fast loss may only thin the layer."]}}}, "Si₃N₄": {"height_Å": 4.0, "bonds_to_the_face": {"S–Si": {"for_each_molecule": 1.0, "mean_Å": 2.16}}, "share_of_the_face_hidden_from_above": 0.75, "widest_opening_with_one_missing_Å": 5.9, "face's_protons_left_in_the_cell": {"N–H": 9}, "energy_of_adding_the_first_eV": {"r²SCAN+rVV10": -0.42, "rev-vdW-DF2": -0.42, "optB88-vdW": -0.54, "HSE06-D3(BJ)": -0.61, "ωB97M-V": -0.45, "spread": "0.19 eV (45%)"}, "notes_on_the_results": {"doubts": ["By r²SCAN+rVV10 this form wouldn't be taken up in 100 s at 100 Pa and then stay for a second, between 100 and 300 °C, so the layer may not form."]}}}, "precursor_on_a_full_layer": {"W(110)": {"note": "These take the layer as given, though r²SCAN+rVV10 doesn't show it to stay at 150 or 250 or 350 °C.", "cell": "1.48 nm², with 210 atoms in the slab and its layer, 2×2 k-points and a cutoff of 510 eV", "whole_molecule": {"held_by": "no bond or hydrogen bond, going by distances", "shortest_distances_Å": {"its Al to an inhibitor's H": 2.41}, "height_of_its_Al_above_the_undisturbed_layer's_highest_heavy_atom_Å": 3.0, "bader_charge_of_the_bound_molecule_e": 0.0, "binding_energy_eV": {"r²SCAN+rVV10": -0.52, "rev-vdW-DF2": -0.47, "optB88-vdW": -0.68, "spread": "0.21 eV (40%)"}, "vibrations": "estimated", "desorption": {"log10_rate_constant_per_second": {"r²SCAN+rVV10": [12.6, "at once", "at once"], "rev-vdW-DF2": ["at once", "at once", "at once"], "optB88-vdW": [10.8, 12.1, 12.9]}}}}, "Si₃N₄": "It wasn't calculated, since this layer isn't shown to stay at any of these temperatures, by any of the methods."}, "precursor_on_a_layer_with_one_molecule_missing": {"W(110)": {"note": "These take the layer as given, though r²SCAN+rVV10 doesn't show it to stay at 150 or 250 or 350 °C.", "cell": "1.48 nm², with 196 atoms in the slab and its layer, 2×2 k-points and a cutoff of 510 eV", "not_searched": ["The products of scission of its Al–Et bond didn't keep their bonds as DFT relaxed them."], "whole_molecule": {"held_by": "no bond or hydrogen bond, going by distances", "shortest_distances_Å": {"its Al to an inhibitor's H": 2.45}, "height_of_its_Al_above_the_undisturbed_layer's_highest_heavy_atom_Å": 2.2, "bader_charge_of_the_bound_molecule_e": 0.01, "binding_energy_eV": {"r²SCAN+rVV10": -0.6, "rev-vdW-DF2": -0.51, "optB88-vdW": -0.74, "spread": "0.23 eV (38%)"}, "vibrations": "estimated", "desorption": {"log10_prefactor_per_second_at_250_C": 17.5, "log10_rate_constant_per_second": {"r²SCAN+rVV10": [11.7, 12.8, "at once"], "rev-vdW-DF2": [12.8, "at once", "at once"], "optB88-vdW": [10.0, 11.5, 12.4], "spread": [2.8, null, null]}}}, "notes_on_the_results": {"doubts": ["The search met a form of the layer that lies 0.20 eV below the one that it was given, and its energies count from that."]}}, "Si₃N₄": "It wasn't calculated, since this layer isn't shown to stay at any of these temperatures, by any of the methods."}, "comparison": {"about": "These are calculated steps on ideal slabs, and no forecast of whether or where a film grows, even where the methods agree. A rule that we built on such steps called 22 of 50 published cases of selective deposition rightly (44%), where always saying “no selectivity” gets 25. What follows comes from the same states as the rates above. The precursor's uptake is how often an empty site gains it for at least a second. Where the bound molecule stays that long, every collision is assumed to count, less any that a calculated saddle before that state turns back. Otherwise it's the collisions times the chance of its likeliest reaction that leaves its central atom there. It has a range where a product can fall back or carry that atom off, or where the whole molecule, if it ignored its neighbours, would fill most sites but leaves within a second, as the further step that uses that state up takes a second or no time. Where r²SCAN+rVV10 has a by-product leave within that second, its calculated exit is the further step, and gives no range. By our own criterion the inhibitor stays where a lone molecule takes the layer's form within 100 s at 100 Pa, and then can't return to the gas within a second. A form that loses an H to a metal, or an acidic one to a bare metallic nitride's N or a metal's adsorbed O (whose hop to the metal is assumed), stays instead unless it's over 0.2 eV uphill in free energy, with that H adsorbed or gone as H₂ at 0.1 Pa, and always where we lack the H's energy. The layer is then taken to be complete, unless heat removes one of its molecules, or takes one over the top of a scission on a metal (other than a β hydrogen's), within a second, which may only thin it, and the precursor then has no rate. Nor has it where a form that wouldn't last crosses such a top, or loses one of two fragments other than H, sooner than it returns to the gas. Otherwise, where no form stays the surface is taken to be clean, though a few molecules may still break there, and where only another form does, whose layer wasn't calculated, the precursor has no rate. A layer is full by our own cut-off on what a further molecule gains, and a missing molecule's site is as it was before the inhibitor came. Further bonds, cross-links and reactions of a molecule's leftover ligands are left out, and only a few sorts of loss were searched. A form that has given off a by-product is assumed not to return, though on a hydroxylated oxide it might, by taking a neighbouring OH's proton.", "the_inhibitor's_fate": {"W(110)": {"r²SCAN+rVV10": ["thins or decomposes", "thins or decomposes", "thins or decomposes"], "rev-vdW-DF2": ["thins or decomposes", "thins or decomposes", "thins or decomposes"], "optB88-vdW": ["thins or decomposes", "thins or decomposes", "thins or decomposes"]}, "Si₃N₄": {"r²SCAN+rVV10": ["reacts too slowly to stay", "reacts too slowly to stay", "reacts too slowly to stay"], "rev-vdW-DF2": ["reacts too slowly to stay", "reacts too slowly to stay", "reacts too slowly to stay"], "optB88-vdW": ["reacts too slowly to stay", "reacts too slowly to stay", "reacts too slowly to stay"], "HSE06-D3(BJ)": ["reacts too slowly to stay", "reacts too slowly to stay", "reacts too slowly to stay"], "ωB97M-V": ["reacts too slowly to stay", "reacts too slowly to stay", "reacts too slowly to stay"]}}, "log10_of_the_precursor's_uptake_on_W(110)_over_that_on_Si₃N₄": {"without the inhibitor": {"r²SCAN+rVV10": [0.0, 0.1, 0.6], "rev-vdW-DF2": [0.1, 0.9, 1.8], "optB88-vdW": [0.0, 0.1, 0.6], "spread": [0.1, 0.8, 1.2]}}, "at_250_C": {"without the inhibitor": "By r²SCAN+rVV10, on W(110) the precursor binds by 2.7 eV and stays, and is assumed to be taken up at every collision, which is an upper limit, as any barrier on its way in is left out. On Si₃N₄ the precursor is taken up by reacting (N–H* + AlEt₃ → N–AlEt₂* + C₂H₆), at about 10^4 s⁻¹. Its calculated uptake is within tenfold on the two by all 3 methods. It's over 1 s⁻¹ on both by all 3 methods."}}, "run_times": {"about": "Measured hours of all the calculations that this pair draws on, most of which other records share. A card is a GPU.", "programs": ["dft", "dft", "PET-MAD-S 1.6.0", "simple-dftd3 1.7"], "r²SCAN+rVV10": {"core_hours": 1847.17}, "rev-vdW-DF2": {"core_hours": 222.25}, "optB88-vdW": {"core_hours": 236.49}, "HSE06-D3(BJ)": {"core_hours": 4.77, "card_hours": 0.07}, "ωB97M-V": {"core_hours": 18.02, "card_hours": 0.12}, "searches, and other runs": {"core_hours": 673.51, "card_hours": 0.21}}}